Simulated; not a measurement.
{"formula": "Mn2Sb", "space_group": "P4/nmm", "property": "relaxed structure and ground state", "method": {"name": "r²SCAN+D4", "program": "dft", "in_general": "The crystal is relaxed with density functional theory in a plane-wave PAW code, using r²SCAN+D4, with spin. That is r²SCAN, a meta-GGA functional, with the D4 correction for dispersion forces. DFT starts from a learned potential's guess (PET-MAD or PET-OMat) where that lies near the starting structure, and from the starting structure too where the guess goes far. A few collinear magnetic orders are tried wherever a moment survives, and the relaxation keeps the starting symmetry unless such an order lowers it. All this is at 0 K, for perfectly ordered crystals, without zero-point energy, spin–orbit coupling or a Hubbard U. D4 adds an attraction between pairs of atoms, whose strength goes by their elements, their numbers of neighbours and their estimated charges, and a term for triples. For many elements the pairs' strength can change abruptly with the number of neighbours, which put steps of up to 40 meV per atom in the energies of their measured crystals as we scaled the cells. Such steps turned up with Be, Na, Mg, K, Ca, Cr, Mn, Fe, Co, Ni, Rb, Sr, Tc, Ru, Pd, In, Sn, Cs, Ba, Eu, Re, Os, Tl and Pb, though seldom with some of them. Smaller ones, of up to about 7 meV per atom, also turned up with some of the other elements, most often Mo and W.", "caveats": ["In our tests, without D4, r²SCAN made most magnetic metals' net moments too large, a few by over half. A weak moment can be several times too large, and even a large one may not be real."]}, "notes": ["In our tests, without D4, r²SCAN made most magnetic metals' net moments too large, a few by over half. A weak moment can be several times too large, and even a large one may not be real.", "The dispersion term of r²SCAN+D4 can change abruptly with an atom's number of neighbours. As we scaled measured crystals' cells, this put steps of up to 36 meV per atom in the energies of some with Mn. We didn't check this crystal or its elements' references for such a step. One could make its cell and energy wrong."], "values": {"volume_Å3_per_atom": 18.41, "density_g_per_cm3": 6.96, "formation_energy_eV_per_atom": -0.178, "band_gap_eV": 0.0, "magnetic_order": "ferrimagnetic", "net_spin_moment_μB_per_formula_unit": 0.91, "largest_atomic_spin_moment_μB": 4.2}, "structure": {"origin_choice": 2, "cell": {"a": 4.113, "c": 6.532}, "sites": [["Mn", "2a", 0.75, 0.25, 0], ["Mn", "2c", 0.25, 0.25, 0.2902], ["Sb", "2c", 0.25, 0.25, 0.719]], "relaxed_in": "r²SCAN+D4", "starting_structure": "a measured one from the Crystallography Open Database", "before_relaxation": {"space_group": "P4/nmm", "origin_choice": 2, "cell": {"a": 4.078, "c": 6.557}, "sites": [["Mn", "2a", 0.75, 0.25, 0], ["Mn", "2c", 0.25, 0.25, 0.2897], ["Sb", "2c", 0.25, 0.25, 0.7207]]}}, "measured": ["Measured at an unlisted temperature: a = 4.078 Å and c = 6.557 Å (Zeitschrift für Kristallographie 171, 23, 1985; COD 9008320). The relaxed volume is 1.3% larger. In the measured cell, the relaxed fractional coordinates put every atom within 0.02 Å of its measured place."], "notes_on_the_results": {"notes": ["Relaxed Mn₂Sb: space group P4/nmm, 6 atoms in the primitive cell, 18.41 Å³ per atom, 6.96 g/cm³", "Neighbours: Mn1 has 4 Sb at 2.76 Å and 8 Mn (4 at 2.80 and 4 at 2.91 Å) [cuboctahedron]. Mn2 has 4 Mn at 2.80 Å and 5 Sb (1 at 2.80 and 4 at 2.91 Å). Sb has 9 Mn (4 at 2.76, 1 at 2.80 and 4 at 2.91 Å).", "Formation energy: −0.178 eV per atom, from antiferromagnetic δ-Mn (space group Im-3m, not its usual form) and rhombohedral Sb (space group R-3m).", "Magnetism: undecided, since the lowest states are too close to rank with confidence. One has opposed spins and no net moment, and the results here are for another, which is ferrimagnetic, with a net moment of 0.91 μB per formula unit (μ₀M = 0.191 T). Spins are opposed in all of the Mn1–Mn2 pairs at 2.80 Å and in none of the Mn1–Mn1 pairs at 2.91 Å. The moments within atomic spheres, whose radii are about 0.4 of each atom's shortest bond and so grow with it, are Mn1 −3.47, Mn2 4.20 μB.", "This is the lowest state found from 14 collinear starts. On the structure relaxed from parallel spins, rougher runs with fewer k-points give the states these energies in meV per Mn, by the share of pairs that are opposed: none of Mn1–Mn1 at 2.84 Å, all of Mn1–Mn2 at 2.87 Å and all of Mn2–Mn2 at 3.89 Å, −48; this order (none of Mn1–Mn1 at 2.84 Å, all of Mn1–Mn2 at 2.87 Å and none of Mn2–Mn2 at 3.89 Å), −48; none of Mn1–Mn1 at 2.84 Å, half of Mn1–Mn2 at 2.87 Å and all of Mn2–Mn2 at 3.89 Å, −25; parallel, 0; all of Mn1–Mn1 at 2.84 Å, half of Mn1–Mn2 at 2.87 Å and all of Mn2–Mn2 at 3.89 Å, +37. With each relaxed and with the full k-points, this state lies 67 meV per Mn below parallel spins. The order that is lowest in the list ends 1.5 meV per Mn above this one. The list leaves out further states, from −4.3 up.", "Band gap (r²SCAN+D4): none, so it is a metal. The density of states at the Fermi level, averaged over about 0.1 eV, is 0.57 per eV per atom. Its spin polarisation is 55%, in favour of the majority spin."]}, "run_times": {"this_calculation": ["r²SCAN+D4 single point, 13 runs (spin-polarised): from 5 s (6 atoms, 96 k-points) to 19 s (6 atoms, 720 k-points) on 4 vCPUs (AMD EPYC), summing to 2.1 min.", "r²SCAN+D4 single point, 7 runs (12 atoms, spin-polarised): from 5 s (144 k-points, light settings) to 20 s (400 k-points) on 16 vCPUs, summing to 83 s.", "r²SCAN+D4 relaxation, 5 runs (spin-polarised): from 7 s (6 atoms, 384 k-points, 6 steps) to 24 s (12 atoms, 180 k-points, 5 steps) on 16 vCPUs (AMD EPYC), summing to 72 s.", "r²SCAN+D4 single point with band energies (6 atoms, 784 k-points, bands at 193 k-points, spin-polarised): 9 s on 16 vCPUs (AMD EPYC).", "Together these used 52 vCPU-minutes."]}}